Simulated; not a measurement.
{"formula": "RbHgAuS2", "space_group": "P2/c", "property": "Mössbauer parameters", "of": {"nucleus": "197Au"}, "method": {"name": "r²SCAN+rVV10", "program": "dft", "known_error": "Those of linear gold(I) were 11 to 38% too small, and those of square-planar gold(III) up to 1.9 mm/s off, most of all where the measured one is near zero."}, "notes": ["Spin–orbit coupling is left out, which can move the gradients at and beside Hg and Au. In our tests it moved some heavy elements' by next to nothing, and Bi's in Bi₂Se₃ by over half.", "The line was fitted to shifts from −1.47 to +2.45 mm/s, so one outside that range may be further off.", "The remaining notes are on the crystal's structure and ground state.", "The gap in r²SCAN+rVV10 is typically 20 to 30% too narrow, by our tests."], "values": {"sites": {"Au": {"isomer_shift_mm_per_s": null, "quadrupole_splitting_mm_per_s": -5.96, "Vzz_1e21_V_per_m2": -55.9, "asymmetry": 0.19, "Vzz_axis": "towards a neighbouring S"}}}, "structure": {"cell": {"a": 6.958, "b": 5.684, "c": 7.209, "beta": 107.03}, "sites": [["Rb", "2e", 0, 0.2887, 0.25], ["Hg", "2f", 0.5, 0.985, 0.25], ["Au", "2b", 0.5, 0.5, 0], ["S", "4g", 0.2682, 0.1987, 0.9398]], "relaxed_in": "r²SCAN+rVV10", "starting_structure": "a calculated one from the Alexandria database"}, "ground_state": {"method": "r²SCAN+rVV10", "program": "dft", "energy_above_hull_meV_per_atom": 20, "magnetic_order": "none"}, "notes_on_the_results": {"notes": ["The parameters are for atoms at rest. Velocities are for the γ ray of 77.3 keV. The splitting has the sign of eQVzz, for the ground level's tabulated quadrupole moment Q of +547 mb (Stone, IAEA, INDC(NDS)-0833, 2021).", "At Au the isomer shift comes out as +2.94 mm/s.", "By Löwdin's projections in the DFT code, Au's d orbitals hold 9.69 electrons, and dxy + dx²−y² − (dxz + dyz)/2 − dz² is +0.26, with z along the axis of Vzz. These counts move charge from anions to cations, so they compare only between sites with like neighbours, and to about 0.03 electron. A positive imbalance makes Vzz more positive, but uneven p orbitals, which aren't counted, often outweigh it.", "The isomer shift is against a source in Pt, from the density at the nucleus by a straight line that is fitted to the measured shifts of 12 sites. It misses those by nearly a fifth of their range, so the shift isn't given as a value."]}, "run_times": {"this_property": ["r²SCAN+rVV10 single point with electric field gradients (10 atoms, 150 k-points): 54 s on 4 vCPUs (Intel Xeon).", "r²SCAN+rVV10 single point (10 atoms, 150 k-points): 11 s on 16 vCPUs (Intel Xeon).", "Together these used 6.5 vCPU-minutes."]}}